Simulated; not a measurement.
{"formula": "Zn2InAsO6", "space_group": "C2/c", "property": "band gap under pressure", "method": {"name": "r²SCAN, from cells of slightly less and more volume with the shape and atoms relaxed, at 0 K", "program": "dft", "known_error": "In our tests of r²SCAN on nine mostly stiff crystals without moments, the gap's dE/d ln V was on average 1.0 eV from the measured one and its dE/dP 7 meV per GPa, though a soft crystal's error per GPa can be many times that."}, "notes": ["The remaining notes are on the crystal's structure and ground state.", "The gap of an oxide of Zn, Cd, In or tetravalent Sn in r²SCAN is often half the real one."], "values": {"gap_slope_with_pressure_meV_per_GPa": 36.9, "gap_slope_with_log_volume_eV": -5.75, "least_direct_gap_slope_with_log_volume_eV": -6.04, "hydrostatic_bulk_modulus_GPa": 156}, "structure": {"cell": {"a": 9.449, "b": 9.029, "c": 5.34, "beta": 97.03}, "sites": [["Zn", "8f", 0.1768, 0.0937, 0.2956], ["In", "4e", 0, 0.4096, 0.25], ["As", "4e", 0, 0.7735, 0.25], ["O", "8f", 0.1026, 0.2453, 0.0578], ["O", "8f", 0.1126, 0.3956, 0.6337], ["O", "8f", 0.1236, 0.0983, 0.6407]], "relaxed_in": "r²SCAN", "starting_structure": "a calculated one from the Alexandria database"}, "ground_state": {"method": "r²SCAN", "program": "dft", "energy_above_hull_meV_per_atom": 50, "band_gap_eV": 2.04, "magnetic_order": "none"}, "notes_on_the_results": {"notes": ["With 2% less and more volume (steps of 0.02 in ln V), and the shape and atoms relaxed, the pressure changes by +3.25 and −2.99 GPa, which is a bulk modulus of 156 GPa. Each 1% of volume changes a by 0.53%, b by 0.29% and c by 0.18%, and the angles too.", "The r²SCAN gap changes by +116 meV when squeezed and by −114 meV when stretched, so dE/d ln V is −5.75 eV and dE/dP is 36.9 meV per GPa.", "The least direct gap changes by +121 meV when squeezed and by −121 meV when stretched, so its dE/d ln V is −6.04 eV and its dE/dP is 38.7 meV per GPa."]}, "run_times": {"this_property": ["r²SCAN relaxation in a fixed cell, 7 runs (20 atoms, 180 k-points): from 10 s (1 step) to 24 s (5 steps) on 16 vCPUs (AMD EPYC), summing to 2.2 min.", "r²SCAN single point with band energies, 3 runs (20 atoms, 48 k-points, bands at 58 k-points): 8 to 9 s each on 16 vCPUs (AMD EPYC), summing to 25 s.", "Together these used 42 vCPU-minutes."]}}